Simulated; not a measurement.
{"formula": "Sc4CuGaAl2", "space_group": "R-3m", "property": "plasma frequency and Fermi velocity", "method": {"name": "r²SCAN", "program": "The DFT code and BoltzTraP2 26.3.1", "known_error": "In our tests on 28 metals, its plasma frequencies missed the measured ones by 13% in the median and were mostly too high, most of all in the magnets Fe and FeSn, at 1.7 and 2.6 times the measured."}, "notes": ["BoltzTraP2 interpolated the bands from 2891 irreducible k-points. The sums over the Fermi surface are at 300 K, without spin–orbit coupling. The plasma frequency is Drude's, unscreened. All electrons are taken to have one mean free path λ, which isn't calculated. Correlations that make electrons heavier are left out."], "structure": {"cell": {"a": 4.723, "c": 23.199}, "sites": [["Sc", "6c", 0, 0, 0.1233], ["Sc", "6c", 0, 0, 0.3735], ["Cu", "3a", 0, 0, 0], ["Ga", "3b", 0, 0, 0.5], ["Al", "6c", 0, 0, 0.2511]], "relaxed_in": "r²SCAN", "starting_structure": "a calculated one from the Alexandria database"}, "values": {"plasma_frequency_eV": 3.17, "rms_fermi_velocity_1e5_m_per_s": 3.13, "resistivity_times_mean_free_path_1e-16_ohm_m2": 18.1, "lowest_plasma_frequency_eV": 3.11, "highest_plasma_frequency_eV": 3.29, "resistivity_times_mean_free_path_along_best_axis_1e-16_ohm_m2": 17.0, "resistivity_times_mean_free_path_along_worst_axis_1e-16_ohm_m2": 18.7}, "ground_state": {"method": "r²SCAN", "program": "dft", "energy_above_hull_meV_per_atom": 73, "magnetic_order": "none"}, "notes_on_the_results": {"notes": ["The plasma frequency is 3.11 eV in the ab plane and 3.29 along c, with a root mean square of 3.17. On their own k-mesh, these sums have 0.73 states per eV and atom at the Fermi level.", "The resistivity times λ is 18.7 × 10⁻¹⁶ Ω m² in the ab plane and 17.0 along c, with a harmonic mean of 18.1."]}, "run_times": {"this_property": ["r²SCAN single point with band energies, 2 runs (8 atoms, 338 k-points): 11 s (bands at 58 k-points) and 16 s (bands at 144 k-points) on 4 vCPUs (AMD EPYC).", "r²SCAN single point with band energies, 8 runs (8 atoms, 338 k-points): from 9 s (bands at 396 k-points) to 22 s (bands at 1,445 k-points) on 16 vCPUs (AMD EPYC), summing to 1.9 min.", "BoltzTraP2, band interpolation and Boltzmann transport, 5 runs (8 atoms, 5 bands): from 3 s (58 irreducible k-points) to 50 s (2,891 irreducible k-points) on 4 vCPUs (AMD EPYC), summing to 66 s.", "Together these used 37 vCPU-minutes."]}}